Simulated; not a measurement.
{"material": "amorphous Sn₃₈Zn₃₃Ga₂₉ oxide", "family": "amorphous oxide semiconductors", "design": {"base": "Zn", "second": "Ga", "second_percent": 29, "third": "Sn", "third_percent": 38, "fourth": null, "fourth_percent": 0}, "nominal_atomic_percent": {"Ga": 11.49, "O": 60.4, "Sn": 15.05, "Zn": 13.07}, "method": "One cell of this glass, which learned potentials quenched from the melt and DFT then relaxed. One cell's values scatter about the glass's. Springs kept the hot anions from pairing. So fast a quench leaves more disorder than a real glass has, and the composition may really crystallise or unmix. VASP then calculated the cells in r²SCAN+rVV10 at one k-point, without spin. A cell counts as relaxed if no force is over 0.15 eV/Å. A learned potential proposes how the ions follow a strain or a field, and directions in which it slides are pinned. That can leave one cell's modulus a fifth too high. The moduli are Voigt's averages, an upper bound. Neighbours are counted within 1.32 times the cation's usual distance to its three nearest anions, and their means are over the cations. The mean bond length averages each kind of bond's median. The formation energy is from the elements' crystals and molecules, whose runs had their own cutoff and k-meshes, with no correction. The electrons' responses are plain r²SCAN's. The spectrum is of independent electrons on a finer mesh, with the empty bands raised by HSE06's shift. Tauc's line is fitted where α is 30,000 to 200,000 per cm, and no gap is given where it ends well below the cells' lowest transitions. The index is at 633 nm, from ε∞ in a finite field, with that spectrum's dispersion.", "check_against_measurements": {"summary": "Against measurements on dense films and bulk glasses of oxides and oxynitrides, this method's mean error, and its root-mean-square error in a change, were: density 1% low and 5% (45 cases); Young's modulus 18% low and 21% (29 cases); index 1% high and 3% (34 cases); dielectric constant κ 3% low and 37% (76 cases); Tauc gap 13% low and 23% (31 cases, and 1 with no value). Over amorphous materials of all sorts, they were 1% high and 2% for 50 bond lengths, and 1% high and 13% for 53 coordination numbers. No formation energy or thermal conductivity was compared.", "properties": {"density": {"bar": "met", "least_change_taken_as_resolved": "12%"}, "Young's modulus": {"bar": "missed, with an error in a change of 21% (23% among films), against a bar of 11% and 64% for predicting no change", "least_change_taken_as_resolved": "26%"}, "refractive index": {"bar": "missed, with an error in a change of 4.1% among films, against a bar of 3.5% and 19% for predicting no change", "least_change_taken_as_resolved": "7%"}, "dielectric constant κ": {"bar": "missed, with an error in a change of 37% (45% among films), against a bar of 15% and 90% for predicting no change", "least_change_taken_as_resolved": "57%"}, "mean bond length": {"bar": "missed, with an error in a change of 2.7% among films, against a bar of 2% and 22% for predicting no change", "least_change_taken_as_resolved": "4%"}, "mean coordination number": {"bar": "missed, with an error in a change of 13% (15% among films), against a bar of 10% and 69% for predicting no change", "least_change_taken_as_resolved": "17%"}}}, "atoms_in_the_cell": {"Ga": 12, "O": 61, "Sn": 15, "Zn": 13}, "density_g_per_cm3": 6.05, "youngs_modulus_gpa": 120.549, "mean_coordination": 5.025, "mean_bond_length_angstrom": 2.002, "formation_energy_ev_per_atom": -1.785, "bulk_modulus_gpa": 107.856, "shear_modulus_gpa": 45.881, "failures": [], "structure_from_the_learned_potential": {"cubic_cell_side_angstrom": 10.699, "positions_angstrom": {"Ga": [[1.536, 7.406, 8.857], [10.643, 3.783, 4.147], [6.383, 3.392, 7.11], [7.216, 1.932, 9.683], [7.173, 10.371, 2.459], [7.267, 6.57, 6.381], [1.553, 10.659, 8.758], [9.065, 7.986, 8.357], [4.897, 8.223, 7.947], [2.161, 8.436, 0.642], [9.272, 4.481, 6.498], [1.034, 3.451, 7.256]], "O": [[4.379, 5.905, 10.673], [10.082, 2.871, 2.502], [5.133, 5.811, 2.638], [4.058, 8.281, 3.824], [1.592, 9.084, 9.685], [3.751, 5.303, 5.305], [3.082, 1.009, 2.055], [4.941, 4.09, 8.189], [8.653, 9.658, 1.516], [3.846, 9.08, 0.927], [9.057, 3.29, 5.044], [0.007, 7.229, 7.883], [7.361, 3.896, 10.273], [10.136, 4.109, 8.128], [1.624, 7.749, 5.18], [7.92, 8.282, 6.894], [1.467, 2.652, 4.118], [8.452, 0.481, 3.624], [3.248, 0.141, 4.787], [1.777, 10.289, 6.993], [10.193, 7.565, 1.577], [2.585, 2.459, 6.526], [8.159, 6.715, 9.506], [5.624, 6.751, 7.198], [6.391, 3.491, 5.286], [0.623, 0.282, 3.78], [6.874, 6.469, 4.528], [2.357, 6.043, 2.408], [4.635, 9.403, 6.576], [8.034, 0.257, 9.097], [5.454, 8.921, 9.472], [10.124, 4.65, 0.225], [9.388, 8.43, 4.049], [5.096, 1.85, 6.934], [8.21, 5.733, 1.822], [1.771, 3.667, 1.264], [1.622, 8.818, 2.342], [5.928, 0.409, 1.339], [1.596, 6.712, 10.635], [0.278, 0.253, 1.201], [10.643, 0.834, 9.097], [9.746, 10.197, 6.462], [7.584, 4.928, 7.302], [3.127, 7.273, 7.932], [3.007, 0.821, 9.418], [6.587, 8.042, 1.425], [6.677, 9.28, 3.954], [10.526, 5.446, 3.361], [0.049, 1.94, 6.617], [7.04, 3.021, 2.555], [5.437, 1.575, 9.585], [0.612, 4.61, 5.835], [7.222, 0.552, 5.95], [9.418, 8.836, 9.95], [7.834, 2.492, 7.911], [5.698, 1.172, 3.882], [9.137, 6.168, 5.713], [4.073, 3.482, 3.231], [2.171, 3.615, 8.758], [4.631, 3.313, 0.644], [8.543, 1.845, 0.362]], "Sn": [[5.788, 7.58, 3.251], [10.478, 9.445, 2.698], [4.922, 1.983, 2.141], [8.29, 9.611, 5.265], [9.432, 0.07, 10.586], [3.843, 2.332, 8.447], [0.551, 5.815, 1.541], [3.69, 4.811, 1.593], [1.199, 1.796, 2.247], [9.183, 1.019, 7.568], [5.119, 0.365, 5.636], [8.403, 7.515, 0.653], [8.526, 3.705, 1.343], [7.538, 2.139, 4.325], [1.466, 0.921, 5.522]], "Zn": [[3.241, 9.855, 2.893], [2.827, 8.924, 5.979], [0.974, 3.752, 10.169], [8.695, 4.875, 9.182], [5.47, 4.771, 4.23], [4.031, 5.645, 7.183], [5.039, 7.676, 0.186], [2.839, 6.721, 4.168], [4.726, 10.54, 10.354], [3.024, 3.579, 4.919], [0.27, 6.758, 5.934], [5.598, 4.597, 10.057], [8.818, 6.408, 3.715]]}}, "structure_relaxed_by_dft": {"cubic_cell_side_angstrom": 10.684, "positions_angstrom": {"Ga": [[1.526, 7.382, 8.844], [10.631, 3.778, 4.148], [6.376, 3.383, 7.099], [7.207, 1.928, 9.674], [7.152, 10.328, 2.449], [7.257, 6.556, 6.376], [1.548, 10.639, 8.746], [9.045, 7.992, 8.343], [4.894, 8.208, 7.945], [2.159, 8.412, 0.651], [9.273, 4.475, 6.507], [1.045, 3.432, 7.247]], "O": [[4.375, 5.92, 10.645], [10.054, 2.87, 2.498], [5.128, 5.811, 2.615], [4.038, 8.273, 3.844], [1.588, 9.063, 9.675], [3.748, 5.29, 5.288], [3.076, 1.019, 2.042], [4.932, 4.084, 8.172], [8.656, 9.646, 1.511], [3.845, 9.074, 0.947], [9.045, 3.282, 5.047], [10.671, 7.186, 7.878], [7.346, 3.899, 10.265], [10.143, 4.084, 8.155], [1.605, 7.748, 5.17], [7.881, 8.286, 6.887], [1.472, 2.652, 4.102], [8.447, 0.468, 3.611], [3.252, 0.151, 4.772], [1.788, 10.262, 6.978], [10.187, 7.546, 1.574], [2.589, 2.446, 6.511], [8.117, 6.726, 9.499], [5.618, 6.726, 7.204], [6.388, 3.488, 5.272], [0.613, 0.288, 3.776], [6.849, 6.453, 4.525], [2.355, 6.034, 2.404], [4.653, 9.388, 6.563], [8.023, 0.242, 9.079], [5.46, 8.921, 9.469], [10.081, 4.657, 0.226], [9.364, 8.416, 4.035], [5.093, 1.834, 6.924], [8.183, 5.738, 1.83], [1.748, 3.669, 1.236], [1.619, 8.799, 2.357], [5.923, 0.414, 1.323], [1.594, 6.681, 10.619], [0.293, 0.263, 1.19], [10.629, 0.855, 9.08], [9.748, 10.149, 6.475], [7.583, 4.92, 7.313], [3.118, 7.272, 7.904], [3.011, 0.808, 9.408], [6.59, 8.074, 1.457], [6.65, 9.274, 3.983], [10.518, 5.442, 3.36], [0.045, 1.925, 6.594], [7.023, 3.022, 2.551], [5.427, 1.577, 9.576], [0.606, 4.608, 5.84], [7.249, 0.575, 5.951], [9.43, 8.829, 9.938], [7.836, 2.496, 7.912], [5.698, 1.17, 3.87], [9.118, 6.166, 5.709], [4.073, 3.483, 3.213], [2.178, 3.596, 8.756], [4.621, 3.315, 0.623], [8.533, 1.842, 0.373]], "Sn": [[5.764, 7.574, 3.264], [10.466, 9.439, 2.694], [4.916, 1.984, 2.125], [8.284, 9.595, 5.265], [9.425, 0.079, 10.568], [3.841, 2.326, 8.441], [0.553, 5.793, 1.536], [3.685, 4.814, 1.572], [1.197, 1.81, 2.227], [9.159, 1.009, 7.543], [5.124, 0.359, 5.618], [8.396, 7.513, 0.659], [8.504, 3.708, 1.341], [7.539, 2.134, 4.313], [1.469, 0.908, 5.508]], "Zn": [[3.234, 9.848, 2.89], [2.843, 8.89, 5.968], [0.911, 3.74, 10.113], [8.675, 4.887, 9.173], [5.479, 4.762, 4.207], [4.014, 5.631, 7.167], [5.046, 7.679, 0.202], [2.815, 6.703, 4.165], [4.703, 10.527, 10.342], [3.046, 3.552, 4.906], [0.272, 6.744, 5.931], [5.591, 4.608, 10.024], [8.805, 6.399, 3.709]]}}, "run_times": ["melt and quench on the learned potential PET-MAD-S 1.6 (with VASP's single points, to correct its pressure), 6 runs (96 to 101 atoms): 2,169 to 4,020 s each on 16 vCPUs (AMD EPYC, Intel Xeon).", "r²SCAN+rVV10 relaxation in VASP, 6 runs (96 to 101 atoms): 707 to 2,436 s each on 16 vCPUs (AMD EPYC, Intel Xeon).", "r²SCAN response to a field in VASP, 4 runs (96 to 101 atoms): 2,320 to 3,865 s each on 16 vCPUs (AMD EPYC).", "r²SCAN+rVV10 force constants in VASP, 4 runs (96 to 101 atoms): 1,284 to 2,261 s each on 16 vCPUs (AMD EPYC).", "r²SCAN+rVV10 elastic constants in VASP, 6 runs (96 to 101 atoms): 2,396 to 5,387 s each on 16 vCPUs (AMD EPYC, Intel Xeon).", "HSE06 levels in VASP, 4 runs (96 to 101 atoms): 330 to 489 s each on 16 vCPUs (AMD EPYC, Intel Xeon).", "r²SCAN optical spectrum in VASP, 4 runs (96 to 101 atoms): 2,006 to 2,252 s each on 16 vCPUs (AMD EPYC, Intel Xeon)."]}